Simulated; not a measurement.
{"formula": "BaCd2As2", "space_group": "P-3m1", "property": "point defect", "of": {"defect": "Ba vacancy"}, "method": {"name": "HSE06 supercell at one k-point, with the atoms held where r²SCAN+rVV10 left them after a search in PBEsol, and corrected for its size", "program": "VASP 6.6.1, with our DFT code for the band gap and the permittivities, and pydefect 0.10.1 for the correction"}, "notes": ["Charges from +2 to −2 were calculated, in a supercell of 50 atoms whose images lie 11.0 Å apart. There, at one mean-value k-point, away from Γ, VASP relaxed 16 defect structures with PBEsol, and then, with r²SCAN+rVV10, the best at each charge that the defect held. A relaxation stops, often at its first step in the second functional, once it is predicted to gain under 4 meV more in the first or 8 meV in the second, and that gain is counted. One that runs out of steps may have up to 50 meV left. The size correction (after Kumagai and Oba) uses a static permittivity of 19 to 23 by axis.", "At a charge of 0 or above, the vacancy's holes can bond the anions around it in many ways. So further starting structures brought those anions together, or moved one towards the empty site. The most promising new structures, if any, were also relaxed in r²SCAN+rVV10, and count where it finds them clearly lower. A still lower one isn't ruled out.", "A shallow level's depth isn't the hybrid's own, since the model takes its mass and permittivity from the study in r²SCAN."], "caution": "Some of these results are doubtful; see the notes after them.", "structure": {"cell": {"a": 4.521, "c": 7.688}, "sites": [["Ba", "1a", 0, 0, 0], ["Cd", "2d", "1/3", "2/3", 0.3708], ["As", "2d", "1/3", "2/3", 0.7367]], "relaxed_in": "r²SCAN+rVV10", "starting_structure": "a calculated one from the Materials Project"}, "values": {"host_band_gap_eV": 0.98, "stable_charges": [0, -1, -2], "transition_levels": [{"charges": "0/-1", "above_valence_band_eV": 0.01, "below_conduction_band_eV": 0.97, "kind": "shallow acceptor"}, {"charges": "-1/-2", "above_valence_band_eV": 0.05, "below_conduction_band_eV": 0.93, "kind": "shallow acceptor"}]}, "ground_state": {"method": "r²SCAN+rVV10", "program": "our DFT code", "energy_above_hull_meV_per_atom": 0, "magnetic_order": "none"}, "notes_on_the_results": {"notes": ["VASP then ran HSE06 on two of the defect's structures and on the perfect cell, with the atoms held. Those are the states that were stable in r²SCAN or might become so, and the hybrid hasn't tested any other charge. The valence-band top is the perfect cell's highest level, moved by r²SCAN's step from its k-point to the true top, and the gap of 1.0 eV is HSE06's by our DFT code.", "As the Fermi level rises through the gap, the defect's charge goes from 0 to −1, then −2. (0/−1) is shallow: no deeper state of its hole was found, and a hydrogen-like model with a calculated band mass of 0.39 free-electron masses binds it by roughly 0.013 eV. (−1/−2) is shallow: no deeper state of its hole was found, and a hydrogen-like model with a calculated band mass of 0.39 free-electron masses binds it by roughly 0.052 eV. No positive state was found to be stable in the gap.", "Counting from the valence-band top, the study from r²SCAN+rVV10's energies, in the same gap, has (0/−1) shallow, about 0.013 eV from the valence-band top by a hydrogen-like model; (−1/−2) shallow, about 0.052 eV from the valence-band top by a hydrogen-like model.", "At a charge of −2, its 6 nearest As (at first 3.30 Å away) move by under 0.05 Å on average, and its 6 nearest Cd (at first 3.86 Å away) move about 0.05 Å inwards.", "In HSE06 some of the charge is in a band at a charge of −1, so that state is left out.", "These further numbers aren't settled. A state at a charge of −1 isn't counted, since some of the charge is in a band. If it is counted, then by HSE06's own states, at −1 and −2, (−1/−2) lies 0.04 eV above the valence-band top. The energy of so spread a hole depends on the cell. At its one k-point, the perfect crystal's highest filled level lies 0.31 eV below the valence-band top, and the hole gains up to 0.10 eV by exchange with itself.", "The remaining notes are on the crystal's structure and ground state.", "Learned potentials relaxed some other structures of this formula and put them higher, and DFT didn't calculate them, so one may still be lower.", "At its size, the gap in r²SCAN+rVV10 is typically 20 to 40% too narrow, by our tests, and can be under half the real one."], "on_the_method": {"known_error": "This sort of defect wasn't checked systematically, but donors' levels deeper than 0.1 eV were 0.3 eV from measured ones on average, and anion vacancies' 0.5 eV."}}, "run_times": {"this_property": ["Our DFT code, r²SCAN single point, 2 runs (5 atoms): 4 s (75 k-points) and 6 s (320 k-points) on 4 vCPUs (AMD EPYC).", "Our DFT code, r²SCAN single point with band energies, 5 runs (5 atoms, 196 k-points): from 5 s (bands at 6 k-points) to 11 s (bands at 118 k-points) on 4 vCPUs (AMD EPYC), summing to 35 s.", "Our DFT code, HSE06 single point with band energies (5 atoms, 144 k-points, bands at 1 k-point): 22 s on 16 vCPUs (AMD EPYC).", "Our DFT code, r²SCAN single point with band energies (5 atoms, 196 k-points, bands at 4 k-points): 13 s on 4 vCPUs (Intel Xeon).", "Our DFT code, r²SCAN DFPT Γ-point phonons, permittivity and Born charges with their ground state (5 atoms, 320 k-points, 845-point k-mesh for the density and further k-points of its own for the field's response): 42 s on 16 vCPUs (AMD EPYC).", "pydefect, finite-size charge corrections, 16 runs: 2 to 3 s each on 4 vCPUs, summing to 39 s.", "Its runs, timed or not, include those on the perfect crystal, and the semilocal search for the defect's structures."]}}